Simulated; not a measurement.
{"formula": "Ba2MnTiS6", "space_group": "R-3m", "property": "dielectric response", "method": {"name": "PBEsol+U (U = 3.9 eV on Mn) perturbation theory, at 0 K", "program": "dft", "known_error": "In our tests of PBEsol on magnetic insulators, nearly all with a U, the electronic permittivity was typically 17% above the measured one (17 crystals, whose mean errors ran from 5 to 40%), and the static one typically 15% off, mostly too high, and at worst by about 43% (19, many measured at room temperature)."}, "notes": ["The remaining notes are on the crystal's structure and ground state.", "r²SCAN can choose the wrong magnetic order, or give one to a crystal that really has none."], "caution": "The crystal's structure or ground state is in some doubt; see the notes after the results.", "structure": {"cell": {"a": 6.772, "c": 33.907}, "sites": [["Ba", "6c", 0, 0, 0.1223], ["Ba", "6c", 0, 0, 0.2955], ["Mn", "3a", 0, 0, 0], ["Mn", "3b", 0, 0, 0.5], ["Ti", "6c", 0, 0, 0.4142], ["S", "18h", 0.1602, 0.8398, 0.4586], ["S", "18h", 0.1633, 0.8367, 0.0406]], "relaxed_in": "r²SCAN", "starting_structure": "a calculated one from the Alexandria database"}, "values": {"static_permittivity": null, "electronic_permittivity": null, "ionic_permittivity": null, "refractive_index": null, "principal_refractive_indices": null, "birefringence": null, "reflectance_below_the_gap": null, "electronic_polarisability_Å3_per_formula_unit": null, "static_permittivity_tensor": null, "electronic_permittivity_tensor": null, "born_charges_e": null, "infrared_active_frequencies_cm-1": null, "permittivity_that_each_adds": null, "other_optical_frequencies_cm-1": null, "highest_polar_longitudinal_frequency_cm-1": null}, "ground_state": {"method": "r²SCAN", "program": "dft", "energy_above_hull_meV_per_atom": 55, "magnetic_order": "antiferromagnetic"}, "notes_on_the_results": {"notes": ["No permittivity is given. In r²SCAN the gap is under 0.3 eV, so the crystal was relaxed again in PBEsol+U, with a U of 3.9 eV on Mn. These results are for that crystal, and the structure that is given is the one from which it began. The new cell is 2.3% smaller, with the space group C2/m. Any axes, sites and symmetries in these results are that group's. In PBEsol+U the crystal has no gap, so it screens a steady field completely.", "The remaining notes are on the crystal's structure and ground state.", "Calculated moments can open a gap as narrow as this crystal's in one that is really a metal, as r²SCAN's do in TaSe₂, though a real gap may also be wider."]}, "run_times": {"this_property": ["r²SCAN+U single point, 7 runs (40 atoms, spin-polarised): from 13 s (12 k-points) to 91 s (96 k-points) on 16 vCPUs (Intel Xeon), summing to 3.3 min.", "r²SCAN+U search for the lowest filling of the orbitals (40 atoms, 9 k-points, spin-polarised, light settings): 24 s on 16 vCPUs (Intel Xeon).", "r²SCAN+U relaxation (40 atoms, 48 k-points, spin-polarised, 8 steps): 1.7 min on 16 vCPUs (Intel Xeon).", "PBEsol+U single point, 7 runs (40 atoms, spin-polarised): from 10 s (12 k-points) to 57 s (96 k-points) on 16 vCPUs (Intel Xeon), summing to 2.6 min.", "PBEsol+U search for the lowest filling of the orbitals (40 atoms, 9 k-points, spin-polarised, light settings): 41 s on 4 vCPUs (Intel Xeon).", "PBEsol+U relaxation (40 atoms, 48 k-points, spin-polarised, 11 steps): 1.8 min on 16 vCPUs (Intel Xeon).", "PBEsol+U single point with band energies (40 atoms, 96 k-points, bands at 114 k-points, spin-polarised): 3.5 min on 16 vCPUs (Intel Xeon).", "Together these used 3.6 vCPU-hours."]}}